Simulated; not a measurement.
{"series": "Quadrupole couplings: added H atoms in amorphous In–Ga–Zn oxides with In:Zn = 3:1", "what_changes": "Ga's share of the cations, and the rate of cooling where the members' names differ in it", "about": "These values are gathered from the members' own records, and the series may have further members that aren't given here. A pair of members is compared in the methods that have both. The methods disagree on it if two put it in opposite orders, each by more than any stated margin, and it's otherwise too close to tell if one is within that margin. Signs are counted likewise. A percentage is null where the mean size is within the margin. Agreement between methods doesn't show that they're right.", "quantities": [{"quantity": "the mean over a film of the size of ²H's C_Q at a hydroxyl's H at charge +1, in MHz", "methods_and_checks": ["Plane-wave PAW DFT in VASP 6.6.1, with the potentials In_d, Ga_d_GW, Zn, O and H, at 450 eV, in a periodic amorphous cell of about 72 metal atoms, made self-consistent at the one k-point (¼, ¼, ¼). Each run begins with a rough one in PBEsol, which in a charged cell gives a BRMIX warning, as it starts from neutral atoms. Every run is a single point at a structure that r²SCAN relaxed in our DFT code, in a cell that a learned potential had quenched. A defect's structure is a minimum from a search about one site. It needn't be the lowest there, nor its charge the stable one. The cell has one defect for about 100 O, and a uniform background cancels any charge. Its O are matched to the perfect film's by the least movement, which also names any vacant site, and a distance from the defect is from the nearest of that site and its H. r²SCAN and LAK are meta-GGAs, and HSE06 is a screened hybrid. A quadrupole coupling, as NMR sees it, is C_Q = eQV_zz/h, where V_zz is the largest principal value in size of the electric field gradient at the nucleus, with the atoms at rest and no spin. η is that tensor's asymmetry, from 0 to 1, and near 1 the sign of C_Q means little. Q is 2.85783 for ²H, −25.58 for ¹⁷O, 772 for ¹¹⁵In, 107 for ⁷¹Ga and 122 for ⁶⁷Zn, in mb (Pyykkö, Mol. Phys. 116, 1328, 2018), the last good to 8%. The cores are frozen, so their polarisation is left out. The atoms described are any H, any hydroxyl's O, the nearest metal to any H on metal and, where electrons are trapped, the nearby metal or pair of metals whose spheres gain most s electrons in r²SCAN. Beside an H, those must also match the metals that hold the electrons in our DFT code. If that leaves no O or no metal, the most changed one is added, which is that within 4 Å whose 1s level the defect moves most, up or down. In, Ga and Zn count as bonded to O within 2.65, 2.35 and 2.5 Å, and to H within 2.45, 2.2 and 2.25, and H to O within 1.3. Against PySCF's r²SCAN with all electrons in 11 small molecules, the gradients at In, Ga and Zn were on average 10 to 12% too small with the usual potentials, and 2 to 4% with semicore ones, which free the next s and p shells. With either they were about 4% too small at O, and 3% too large at H. In four cells of amorphous InGaZnO₄, semicore potentials raised In's by 10%, Ga's by 9% and Zn's by 4%. No value here is corrected for that. In five defects' cells with the usual potentials, a cutoff of 600 eV or four k-points moved an element's in r²SCAN by under 1% on average. No larger cell was tried, and no second code has repeated a film. Against seven measured couplings of Zn, Ga and O in crystalline oxides and hydroxides, r²SCAN's median miss was 20%, which misses our bar of 15%, LAK's 20% and HSE06's 18%. r²SCAN's were 20 to 26% too small at three Ga, 43% at the one Zn, and up to 17% too large at three O. With semicore potentials, which we tried afterwards, its median miss was 18%. We found none at In or H, or in a film. Sites with no such form, which can be most of them, give no value. Two sites that lead to one form count once, and a quantity is over those that have it in all its methods. The methods share their atoms, so they can agree on a difference that is only the sample's scatter."], "members": [{"member": "In:Ga:Zn = 3:1:1, cooled at 10 K/ps", "note": "Over 32 values, with a standard error of about 0.007. In 3, the form lies over another that a wider search found at its site. In 5, the form leaves a lasting rearrangement of the film. In 1, the form relaxes to another structure in HSE06.", "r²SCAN": 0.243, "LAK": 0.242, "HSE06": 0.244}, {"member": "In:Ga:Zn = 3:2:1, cooled at 10 K/ps", "note": "Over 32 values, with a standard error of about 0.007. In 4, the form leaves a lasting rearrangement of the film. In 1, the form lies over another that a wider search found at its site.", "r²SCAN": 0.233, "LAK": 0.232, "HSE06": 0.234}], "agreement": {"margin": 0.01, "all methods": {"on_each_member's_sign": {"agree": 2, "disagree": 0}, "on_each_pair's_order": {"agree": 0, "disagree": 0, "too_close_to_tell": 1}}, "LAK against r²SCAN": {"on_each_member's_sign": {"agree": 2, "disagree": 0}, "on_each_pair's_order": {"agree": 0, "disagree": 0, "too_close_to_tell": 1}, "mean_difference": -0.001, "mean_absolute_difference_as_percent_of_the_mean_size": 0.4, "mean_absolute_difference_in_changes_between_members_as_percent_of_their_mean_size": null}, "HSE06 against r²SCAN": {"on_each_member's_sign": {"agree": 2, "disagree": 0}, "on_each_pair's_order": {"agree": 0, "disagree": 0, "too_close_to_tell": 1}, "mean_difference": 0.001, "mean_absolute_difference_as_percent_of_the_mean_size": 0.4, "mean_absolute_difference_in_changes_between_members_as_percent_of_their_mean_size": null}}}, {"quantity": "the mean over a film of the size of ²H's C_Q at a hydroxyl's H at charge −1 (with two electrons trapped on metals), in MHz", "methods_and_checks": ["Plane-wave PAW DFT in VASP 6.6.1, with the potentials In_d, Ga_d_GW, Zn, O and H, at 450 eV, in a periodic amorphous cell of about 72 metal atoms, made self-consistent at the one k-point (¼, ¼, ¼). Each run begins with a rough one in PBEsol, which in a charged cell gives a BRMIX warning, as it starts from neutral atoms. Every run is a single point at a structure that r²SCAN relaxed in our DFT code, in a cell that a learned potential had quenched. A defect's structure is a minimum from a search about one site. It needn't be the lowest there, nor its charge the stable one. The cell has one defect for about 100 O, and a uniform background cancels any charge. Its O are matched to the perfect film's by the least movement, which also names any vacant site, and a distance from the defect is from the nearest of that site and its H. r²SCAN and LAK are meta-GGAs, and HSE06 is a screened hybrid. A quadrupole coupling, as NMR sees it, is C_Q = eQV_zz/h, where V_zz is the largest principal value in size of the electric field gradient at the nucleus, with the atoms at rest and no spin. η is that tensor's asymmetry, from 0 to 1, and near 1 the sign of C_Q means little. Q is 2.85783 for ²H, −25.58 for ¹⁷O, 772 for ¹¹⁵In, 107 for ⁷¹Ga and 122 for ⁶⁷Zn, in mb (Pyykkö, Mol. Phys. 116, 1328, 2018), the last good to 8%. The cores are frozen, so their polarisation is left out. The atoms described are any H, any hydroxyl's O, the nearest metal to any H on metal and, where electrons are trapped, the nearby metal or pair of metals whose spheres gain most s electrons in r²SCAN. Beside an H, those must also match the metals that hold the electrons in our DFT code. If that leaves no O or no metal, the most changed one is added, which is that within 4 Å whose 1s level the defect moves most, up or down. In, Ga and Zn count as bonded to O within 2.65, 2.35 and 2.5 Å, and to H within 2.45, 2.2 and 2.25, and H to O within 1.3. Against PySCF's r²SCAN with all electrons in 11 small molecules, the gradients at In, Ga and Zn were on average 10 to 12% too small with the usual potentials, and 2 to 4% with semicore ones, which free the next s and p shells. With either they were about 4% too small at O, and 3% too large at H. In four cells of amorphous InGaZnO₄, semicore potentials raised In's by 10%, Ga's by 9% and Zn's by 4%. No value here is corrected for that. In five defects' cells with the usual potentials, a cutoff of 600 eV or four k-points moved an element's in r²SCAN by under 1% on average. No larger cell was tried, and no second code has repeated a film. Against seven measured couplings of Zn, Ga and O in crystalline oxides and hydroxides, r²SCAN's median miss was 20%, which misses our bar of 15%, LAK's 20% and HSE06's 18%. r²SCAN's were 20 to 26% too small at three Ga, 43% at the one Zn, and up to 17% too large at three O. With semicore potentials, which we tried afterwards, its median miss was 18%. We found none at In or H, or in a film. Sites with no such form, which can be most of them, give no value. Two sites that lead to one form count once, and a quantity is over those that have it in all its methods. The methods share their atoms, so they can agree on a difference that is only the sample's scatter."], "members": [{"member": "In:Ga:Zn = 3:1:1, cooled at 10 K/ps", "note": "Over 33 values, with a standard error of about 0.007. In 33, the form is of a sort that in HSE06 is almost never as stable as charge +1, except in Ga-rich films with no In. In 19, the form is shallow in r²SCAN, and may ionise in a larger cell. In 18, the form leaves a lasting rearrangement of the film. In 9, the form lies over another that a wider search found at its site. In 1, the form relaxes to another structure in HSE06.", "r²SCAN": 0.24, "LAK": 0.239, "HSE06": 0.241}, {"member": "In:Ga:Zn = 3:2:1, cooled at 10 K/ps", "note": "Over 32 values, with a standard error of about 0.009. In 32, the form is of a sort that in HSE06 is almost never as stable as charge +1, except in Ga-rich films with no In. In 13, the form leaves a lasting rearrangement of the film. In 21, the form is shallow in r²SCAN, and may ionise in a larger cell. In 13, the form lies over another that a wider search found at its site. In 1, the form relaxes to another structure in HSE06.", "r²SCAN": 0.237, "LAK": 0.236, "HSE06": 0.239}], "agreement": {"margin": 0.013, "all methods": {"on_each_member's_sign": {"agree": 2, "disagree": 0}, "on_each_pair's_order": {"agree": 0, "disagree": 0, "too_close_to_tell": 1}}, "LAK against r²SCAN": {"on_each_member's_sign": {"agree": 2, "disagree": 0}, "on_each_pair's_order": {"agree": 0, "disagree": 0, "too_close_to_tell": 1}, "mean_difference": -0.001, "mean_absolute_difference_as_percent_of_the_mean_size": 0.4, "mean_absolute_difference_in_changes_between_members_as_percent_of_their_mean_size": null}, "HSE06 against r²SCAN": {"on_each_member's_sign": {"agree": 2, "disagree": 0}, "on_each_pair's_order": {"agree": 0, "disagree": 0, "too_close_to_tell": 1}, "mean_difference": 0.0015, "mean_absolute_difference_as_percent_of_the_mean_size": 0.6, "mean_absolute_difference_in_changes_between_members_as_percent_of_their_mean_size": null}}}, {"quantity": "the mean over a film of the size of ²H's C_Q at an H on metal at charge −1, in MHz", "methods_and_checks": ["Plane-wave PAW DFT in VASP 6.6.1, with the potentials In_d, Ga_d_GW, Zn, O and H, at 450 eV, in a periodic amorphous cell of about 72 metal atoms, made self-consistent at the one k-point (¼, ¼, ¼). Each run begins with a rough one in PBEsol, which in a charged cell gives a BRMIX warning, as it starts from neutral atoms. Every run is a single point at a structure that r²SCAN relaxed in our DFT code, in a cell that a learned potential had quenched. A defect's structure is a minimum from a search about one site. It needn't be the lowest there, nor its charge the stable one. The cell has one defect for about 100 O, and a uniform background cancels any charge. Its O are matched to the perfect film's by the least movement, which also names any vacant site, and a distance from the defect is from the nearest of that site and its H. r²SCAN and LAK are meta-GGAs, and HSE06 is a screened hybrid. A quadrupole coupling, as NMR sees it, is C_Q = eQV_zz/h, where V_zz is the largest principal value in size of the electric field gradient at the nucleus, with the atoms at rest and no spin. η is that tensor's asymmetry, from 0 to 1, and near 1 the sign of C_Q means little. Q is 2.85783 for ²H, −25.58 for ¹⁷O, 772 for ¹¹⁵In, 107 for ⁷¹Ga and 122 for ⁶⁷Zn, in mb (Pyykkö, Mol. Phys. 116, 1328, 2018), the last good to 8%. The cores are frozen, so their polarisation is left out. The atoms described are any H, any hydroxyl's O, the nearest metal to any H on metal and, where electrons are trapped, the nearby metal or pair of metals whose spheres gain most s electrons in r²SCAN. Beside an H, those must also match the metals that hold the electrons in our DFT code. If that leaves no O or no metal, the most changed one is added, which is that within 4 Å whose 1s level the defect moves most, up or down. In, Ga and Zn count as bonded to O within 2.65, 2.35 and 2.5 Å, and to H within 2.45, 2.2 and 2.25, and H to O within 1.3. Against PySCF's r²SCAN with all electrons in 11 small molecules, the gradients at In, Ga and Zn were on average 10 to 12% too small with the usual potentials, and 2 to 4% with semicore ones, which free the next s and p shells. With either they were about 4% too small at O, and 3% too large at H. In four cells of amorphous InGaZnO₄, semicore potentials raised In's by 10%, Ga's by 9% and Zn's by 4%. No value here is corrected for that. In five defects' cells with the usual potentials, a cutoff of 600 eV or four k-points moved an element's in r²SCAN by under 1% on average. No larger cell was tried, and no second code has repeated a film. Against seven measured couplings of Zn, Ga and O in crystalline oxides and hydroxides, r²SCAN's median miss was 20%, which misses our bar of 15%, LAK's 20% and HSE06's 18%. r²SCAN's were 20 to 26% too small at three Ga, 43% at the one Zn, and up to 17% too large at three O. With semicore potentials, which we tried afterwards, its median miss was 18%. We found none at In or H, or in a film. Sites with no such form, which can be most of them, give no value. Two sites that lead to one form count once, and a quantity is over those that have it in all its methods. The methods share their atoms, so they can agree on a difference that is only the sample's scatter."], "members": [{"member": "In:Ga:Zn = 3:1:1, cooled at 10 K/ps", "note": "Over 32 values, with a standard error of about 0.003. In 12, the form leaves a lasting rearrangement of the film. In 32, the form is of a sort that usually isn't the lowest at this charge. In 1, the form lies over another that a wider search found at its site. In 1, the form relaxes to another structure in HSE06."}, {"member": "In:Ga:Zn = 3:2:1, cooled at 10 K/ps", "note": "Over 32 values, with a standard error of about 0.003. In 1, the form lies over another that a wider search found at its site. In 32, the form is of a sort that usually isn't the lowest at this charge. In 9, the form leaves a lasting rearrangement of the film. In 1, the form relaxes to another structure in HSE06.", "r²SCAN": 0.059, "LAK": 0.062, "HSE06": 0.061}]}, {"quantity": "the mean over a film of the size of ¹¹⁵In's C_Q at a metal with a share of the trapped electrons at charge −1 (with two electrons trapped on metals), in MHz", "methods_and_checks": ["Plane-wave PAW DFT in VASP 6.6.1, with the potentials In_d, Ga_d_GW, Zn, O and H, at 450 eV, in a periodic amorphous cell of about 72 metal atoms, made self-consistent at the one k-point (¼, ¼, ¼). Each run begins with a rough one in PBEsol, which in a charged cell gives a BRMIX warning, as it starts from neutral atoms. Every run is a single point at a structure that r²SCAN relaxed in our DFT code, in a cell that a learned potential had quenched. A defect's structure is a minimum from a search about one site. It needn't be the lowest there, nor its charge the stable one. The cell has one defect for about 100 O, and a uniform background cancels any charge. Its O are matched to the perfect film's by the least movement, which also names any vacant site, and a distance from the defect is from the nearest of that site and its H. r²SCAN and LAK are meta-GGAs, and HSE06 is a screened hybrid. A quadrupole coupling, as NMR sees it, is C_Q = eQV_zz/h, where V_zz is the largest principal value in size of the electric field gradient at the nucleus, with the atoms at rest and no spin. η is that tensor's asymmetry, from 0 to 1, and near 1 the sign of C_Q means little. Q is 2.85783 for ²H, −25.58 for ¹⁷O, 772 for ¹¹⁵In, 107 for ⁷¹Ga and 122 for ⁶⁷Zn, in mb (Pyykkö, Mol. Phys. 116, 1328, 2018), the last good to 8%. The cores are frozen, so their polarisation is left out. The atoms described are any H, any hydroxyl's O, the nearest metal to any H on metal and, where electrons are trapped, the nearby metal or pair of metals whose spheres gain most s electrons in r²SCAN. Beside an H, those must also match the metals that hold the electrons in our DFT code. If that leaves no O or no metal, the most changed one is added, which is that within 4 Å whose 1s level the defect moves most, up or down. In, Ga and Zn count as bonded to O within 2.65, 2.35 and 2.5 Å, and to H within 2.45, 2.2 and 2.25, and H to O within 1.3. Against PySCF's r²SCAN with all electrons in 11 small molecules, the gradients at In, Ga and Zn were on average 10 to 12% too small with the usual potentials, and 2 to 4% with semicore ones, which free the next s and p shells. With either they were about 4% too small at O, and 3% too large at H. In four cells of amorphous InGaZnO₄, semicore potentials raised In's by 10%, Ga's by 9% and Zn's by 4%. No value here is corrected for that. In five defects' cells with the usual potentials, a cutoff of 600 eV or four k-points moved an element's in r²SCAN by under 1% on average. No larger cell was tried, and no second code has repeated a film. Against seven measured couplings of Zn, Ga and O in crystalline oxides and hydroxides, r²SCAN's median miss was 20%, which misses our bar of 15%, LAK's 20% and HSE06's 18%. r²SCAN's were 20 to 26% too small at three Ga, 43% at the one Zn, and up to 17% too large at three O. With semicore potentials, which we tried afterwards, its median miss was 18%. We found none at In or H, or in a film. Sites with no such form, which can be most of them, give no value. Two sites that lead to one form count once, and a quantity is over those that have it in all its methods. The methods share their atoms, so they can agree on a difference that is only the sample's scatter."], "members": [{"member": "In:Ga:Zn = 3:1:1, cooled at 10 K/ps", "note": "Over 38 values, with a standard error of about 16. In 38, the form is of a sort that in HSE06 is almost never as stable as charge +1, except in Ga-rich films with no In. In 20, the form is shallow in r²SCAN, and may ionise in a larger cell. In 22, the form leaves a lasting rearrangement of the film. In 11, the form lies over another that a wider search found at its site. In 1, the form relaxes to another structure in HSE06.", "LAK": 281.0, "HSE06": 290.0}, {"member": "In:Ga:Zn = 3:2:1, cooled at 10 K/ps", "note": "Over 45 values, with a standard error of about 13. In 45, the form is of a sort that in HSE06 is almost never as stable as charge +1, except in Ga-rich films with no In. In 22, the form leaves a lasting rearrangement of the film. In 28, the form is shallow in r²SCAN, and may ionise in a larger cell. In 18, the form lies over another that a wider search found at its site.", "r²SCAN": 251.0, "LAK": 259.0, "HSE06": 267.0}]}, {"quantity": "the mean over a film of the size of ¹¹⁵In's C_Q at the most changed metal within 4 Å at charge +1, in MHz", "methods_and_checks": ["Plane-wave PAW DFT in VASP 6.6.1, with the potentials In_d, Ga_d_GW, Zn, O and H, at 450 eV, in a periodic amorphous cell of about 72 metal atoms, made self-consistent at the one k-point (¼, ¼, ¼). Each run begins with a rough one in PBEsol, which in a charged cell gives a BRMIX warning, as it starts from neutral atoms. Every run is a single point at a structure that r²SCAN relaxed in our DFT code, in a cell that a learned potential had quenched. A defect's structure is a minimum from a search about one site. It needn't be the lowest there, nor its charge the stable one. The cell has one defect for about 100 O, and a uniform background cancels any charge. Its O are matched to the perfect film's by the least movement, which also names any vacant site, and a distance from the defect is from the nearest of that site and its H. r²SCAN and LAK are meta-GGAs, and HSE06 is a screened hybrid. A quadrupole coupling, as NMR sees it, is C_Q = eQV_zz/h, where V_zz is the largest principal value in size of the electric field gradient at the nucleus, with the atoms at rest and no spin. η is that tensor's asymmetry, from 0 to 1, and near 1 the sign of C_Q means little. Q is 2.85783 for ²H, −25.58 for ¹⁷O, 772 for ¹¹⁵In, 107 for ⁷¹Ga and 122 for ⁶⁷Zn, in mb (Pyykkö, Mol. Phys. 116, 1328, 2018), the last good to 8%. The cores are frozen, so their polarisation is left out. The atoms described are any H, any hydroxyl's O, the nearest metal to any H on metal and, where electrons are trapped, the nearby metal or pair of metals whose spheres gain most s electrons in r²SCAN. Beside an H, those must also match the metals that hold the electrons in our DFT code. If that leaves no O or no metal, the most changed one is added, which is that within 4 Å whose 1s level the defect moves most, up or down. In, Ga and Zn count as bonded to O within 2.65, 2.35 and 2.5 Å, and to H within 2.45, 2.2 and 2.25, and H to O within 1.3. Against PySCF's r²SCAN with all electrons in 11 small molecules, the gradients at In, Ga and Zn were on average 10 to 12% too small with the usual potentials, and 2 to 4% with semicore ones, which free the next s and p shells. With either they were about 4% too small at O, and 3% too large at H. In four cells of amorphous InGaZnO₄, semicore potentials raised In's by 10%, Ga's by 9% and Zn's by 4%. No value here is corrected for that. In five defects' cells with the usual potentials, a cutoff of 600 eV or four k-points moved an element's in r²SCAN by under 1% on average. No larger cell was tried, and no second code has repeated a film. Against seven measured couplings of Zn, Ga and O in crystalline oxides and hydroxides, r²SCAN's median miss was 20%, which misses our bar of 15%, LAK's 20% and HSE06's 18%. r²SCAN's were 20 to 26% too small at three Ga, 43% at the one Zn, and up to 17% too large at three O. With semicore potentials, which we tried afterwards, its median miss was 18%. We found none at In or H, or in a film. Sites with no such form, which can be most of them, give no value. Two sites that lead to one form count once, and a quantity is over those that have it in all its methods. The methods share their atoms, so they can agree on a difference that is only the sample's scatter."], "members": [{"member": "In:Ga:Zn = 3:1:1, cooled at 10 K/ps", "note": "Over 22 values, with a standard error of about 14. In 4, the form leaves a lasting rearrangement of the film. In 1, the form lies over another that a wider search found at its site. In 1, the form relaxes to another structure in HSE06.", "r²SCAN": 226.0, "LAK": 224.0, "HSE06": 238.0}, {"member": "In:Ga:Zn = 3:2:1, cooled at 10 K/ps", "note": "Over 12 values, with a standard error of about 28. In 2, the form leaves a lasting rearrangement of the film.", "r²SCAN": 257.0, "LAK": 254.0}]}, {"quantity": "the mean over a film of the size of ¹¹⁵In's C_Q at the nearest metal to an H on metal at charge −1, in MHz", "methods_and_checks": ["Plane-wave PAW DFT in VASP 6.6.1, with the potentials In_d, Ga_d_GW, Zn, O and H, at 450 eV, in a periodic amorphous cell of about 72 metal atoms, made self-consistent at the one k-point (¼, ¼, ¼). Each run begins with a rough one in PBEsol, which in a charged cell gives a BRMIX warning, as it starts from neutral atoms. Every run is a single point at a structure that r²SCAN relaxed in our DFT code, in a cell that a learned potential had quenched. A defect's structure is a minimum from a search about one site. It needn't be the lowest there, nor its charge the stable one. The cell has one defect for about 100 O, and a uniform background cancels any charge. Its O are matched to the perfect film's by the least movement, which also names any vacant site, and a distance from the defect is from the nearest of that site and its H. r²SCAN and LAK are meta-GGAs, and HSE06 is a screened hybrid. A quadrupole coupling, as NMR sees it, is C_Q = eQV_zz/h, where V_zz is the largest principal value in size of the electric field gradient at the nucleus, with the atoms at rest and no spin. η is that tensor's asymmetry, from 0 to 1, and near 1 the sign of C_Q means little. Q is 2.85783 for ²H, −25.58 for ¹⁷O, 772 for ¹¹⁵In, 107 for ⁷¹Ga and 122 for ⁶⁷Zn, in mb (Pyykkö, Mol. Phys. 116, 1328, 2018), the last good to 8%. The cores are frozen, so their polarisation is left out. The atoms described are any H, any hydroxyl's O, the nearest metal to any H on metal and, where electrons are trapped, the nearby metal or pair of metals whose spheres gain most s electrons in r²SCAN. Beside an H, those must also match the metals that hold the electrons in our DFT code. If that leaves no O or no metal, the most changed one is added, which is that within 4 Å whose 1s level the defect moves most, up or down. In, Ga and Zn count as bonded to O within 2.65, 2.35 and 2.5 Å, and to H within 2.45, 2.2 and 2.25, and H to O within 1.3. Against PySCF's r²SCAN with all electrons in 11 small molecules, the gradients at In, Ga and Zn were on average 10 to 12% too small with the usual potentials, and 2 to 4% with semicore ones, which free the next s and p shells. With either they were about 4% too small at O, and 3% too large at H. In four cells of amorphous InGaZnO₄, semicore potentials raised In's by 10%, Ga's by 9% and Zn's by 4%. No value here is corrected for that. In five defects' cells with the usual potentials, a cutoff of 600 eV or four k-points moved an element's in r²SCAN by under 1% on average. No larger cell was tried, and no second code has repeated a film. Against seven measured couplings of Zn, Ga and O in crystalline oxides and hydroxides, r²SCAN's median miss was 20%, which misses our bar of 15%, LAK's 20% and HSE06's 18%. r²SCAN's were 20 to 26% too small at three Ga, 43% at the one Zn, and up to 17% too large at three O. With semicore potentials, which we tried afterwards, its median miss was 18%. We found none at In or H, or in a film. Sites with no such form, which can be most of them, give no value. Two sites that lead to one form count once, and a quantity is over those that have it in all its methods. The methods share their atoms, so they can agree on a difference that is only the sample's scatter."], "members": [{"member": "In:Ga:Zn = 3:1:1, cooled at 10 K/ps", "note": "Over 18 values, with a standard error of about 19. In 8, the form leaves a lasting rearrangement of the film. In 18, the form is of a sort that usually isn't the lowest at this charge. In 1, the form relaxes to another structure in HSE06."}, {"member": "In:Ga:Zn = 3:2:1, cooled at 10 K/ps", "note": "Over 16 values, with a standard error of about 25. In 16, the form is of a sort that usually isn't the lowest at this charge. In 1, the form relaxes to another structure in HSE06. In 4, the form leaves a lasting rearrangement of the film."}]}, {"quantity": "the mean over a film of the size of ¹⁷O's C_Q at a hydroxyl's O at charge +1, in MHz", "methods_and_checks": ["Plane-wave PAW DFT in VASP 6.6.1, with the potentials In_d, Ga_d_GW, Zn, O and H, at 450 eV, in a periodic amorphous cell of about 72 metal atoms, made self-consistent at the one k-point (¼, ¼, ¼). Each run begins with a rough one in PBEsol, which in a charged cell gives a BRMIX warning, as it starts from neutral atoms. Every run is a single point at a structure that r²SCAN relaxed in our DFT code, in a cell that a learned potential had quenched. A defect's structure is a minimum from a search about one site. It needn't be the lowest there, nor its charge the stable one. The cell has one defect for about 100 O, and a uniform background cancels any charge. Its O are matched to the perfect film's by the least movement, which also names any vacant site, and a distance from the defect is from the nearest of that site and its H. r²SCAN and LAK are meta-GGAs, and HSE06 is a screened hybrid. A quadrupole coupling, as NMR sees it, is C_Q = eQV_zz/h, where V_zz is the largest principal value in size of the electric field gradient at the nucleus, with the atoms at rest and no spin. η is that tensor's asymmetry, from 0 to 1, and near 1 the sign of C_Q means little. Q is 2.85783 for ²H, −25.58 for ¹⁷O, 772 for ¹¹⁵In, 107 for ⁷¹Ga and 122 for ⁶⁷Zn, in mb (Pyykkö, Mol. Phys. 116, 1328, 2018), the last good to 8%. The cores are frozen, so their polarisation is left out. The atoms described are any H, any hydroxyl's O, the nearest metal to any H on metal and, where electrons are trapped, the nearby metal or pair of metals whose spheres gain most s electrons in r²SCAN. Beside an H, those must also match the metals that hold the electrons in our DFT code. If that leaves no O or no metal, the most changed one is added, which is that within 4 Å whose 1s level the defect moves most, up or down. In, Ga and Zn count as bonded to O within 2.65, 2.35 and 2.5 Å, and to H within 2.45, 2.2 and 2.25, and H to O within 1.3. Against PySCF's r²SCAN with all electrons in 11 small molecules, the gradients at In, Ga and Zn were on average 10 to 12% too small with the usual potentials, and 2 to 4% with semicore ones, which free the next s and p shells. With either they were about 4% too small at O, and 3% too large at H. In four cells of amorphous InGaZnO₄, semicore potentials raised In's by 10%, Ga's by 9% and Zn's by 4%. No value here is corrected for that. In five defects' cells with the usual potentials, a cutoff of 600 eV or four k-points moved an element's in r²SCAN by under 1% on average. No larger cell was tried, and no second code has repeated a film. Against seven measured couplings of Zn, Ga and O in crystalline oxides and hydroxides, r²SCAN's median miss was 20%, which misses our bar of 15%, LAK's 20% and HSE06's 18%. r²SCAN's were 20 to 26% too small at three Ga, 43% at the one Zn, and up to 17% too large at three O. With semicore potentials, which we tried afterwards, its median miss was 18%. We found none at In or H, or in a film. Sites with no such form, which can be most of them, give no value. Two sites that lead to one form count once, and a quantity is over those that have it in all its methods. The methods share their atoms, so they can agree on a difference that is only the sample's scatter."], "members": [{"member": "In:Ga:Zn = 3:1:1, cooled at 10 K/ps", "note": "Over 32 values, with a standard error of about 0.17. In 3, the form lies over another that a wider search found at its site. In 5, the form leaves a lasting rearrangement of the film. In 1, the form relaxes to another structure in HSE06.", "r²SCAN": 5.37, "LAK": 5.62, "HSE06": 5.39}, {"member": "In:Ga:Zn = 3:2:1, cooled at 10 K/ps", "note": "Over 32 values, with a standard error of about 0.13. In 4, the form leaves a lasting rearrangement of the film. In 1, the form lies over another that a wider search found at its site.", "r²SCAN": 5.46, "LAK": 5.61, "HSE06": 5.52}], "agreement": {"margin": 0.23, "all methods": {"on_each_member's_sign": {"agree": 2, "disagree": 0}, "on_each_pair's_order": {"agree": 0, "disagree": 0, "too_close_to_tell": 1}}, "LAK against r²SCAN": {"on_each_member's_sign": {"agree": 2, "disagree": 0}, "on_each_pair's_order": {"agree": 0, "disagree": 0, "too_close_to_tell": 1}, "mean_difference": 0.2, "mean_absolute_difference_as_percent_of_the_mean_size": 3.7, "mean_absolute_difference_in_changes_between_members_as_percent_of_their_mean_size": null}, "HSE06 against r²SCAN": {"on_each_member's_sign": {"agree": 2, "disagree": 0}, "on_each_pair's_order": {"agree": 0, "disagree": 0, "too_close_to_tell": 1}, "mean_difference": 0.04, "mean_absolute_difference_as_percent_of_the_mean_size": 0.7, "mean_absolute_difference_in_changes_between_members_as_percent_of_their_mean_size": null}}}, {"quantity": "the mean over a film of the size of ¹⁷O's C_Q at a hydroxyl's O at charge −1 (with two electrons trapped on metals), in MHz", "methods_and_checks": ["Plane-wave PAW DFT in VASP 6.6.1, with the potentials In_d, Ga_d_GW, Zn, O and H, at 450 eV, in a periodic amorphous cell of about 72 metal atoms, made self-consistent at the one k-point (¼, ¼, ¼). Each run begins with a rough one in PBEsol, which in a charged cell gives a BRMIX warning, as it starts from neutral atoms. Every run is a single point at a structure that r²SCAN relaxed in our DFT code, in a cell that a learned potential had quenched. A defect's structure is a minimum from a search about one site. It needn't be the lowest there, nor its charge the stable one. The cell has one defect for about 100 O, and a uniform background cancels any charge. Its O are matched to the perfect film's by the least movement, which also names any vacant site, and a distance from the defect is from the nearest of that site and its H. r²SCAN and LAK are meta-GGAs, and HSE06 is a screened hybrid. A quadrupole coupling, as NMR sees it, is C_Q = eQV_zz/h, where V_zz is the largest principal value in size of the electric field gradient at the nucleus, with the atoms at rest and no spin. η is that tensor's asymmetry, from 0 to 1, and near 1 the sign of C_Q means little. Q is 2.85783 for ²H, −25.58 for ¹⁷O, 772 for ¹¹⁵In, 107 for ⁷¹Ga and 122 for ⁶⁷Zn, in mb (Pyykkö, Mol. Phys. 116, 1328, 2018), the last good to 8%. The cores are frozen, so their polarisation is left out. The atoms described are any H, any hydroxyl's O, the nearest metal to any H on metal and, where electrons are trapped, the nearby metal or pair of metals whose spheres gain most s electrons in r²SCAN. Beside an H, those must also match the metals that hold the electrons in our DFT code. If that leaves no O or no metal, the most changed one is added, which is that within 4 Å whose 1s level the defect moves most, up or down. In, Ga and Zn count as bonded to O within 2.65, 2.35 and 2.5 Å, and to H within 2.45, 2.2 and 2.25, and H to O within 1.3. Against PySCF's r²SCAN with all electrons in 11 small molecules, the gradients at In, Ga and Zn were on average 10 to 12% too small with the usual potentials, and 2 to 4% with semicore ones, which free the next s and p shells. With either they were about 4% too small at O, and 3% too large at H. In four cells of amorphous InGaZnO₄, semicore potentials raised In's by 10%, Ga's by 9% and Zn's by 4%. No value here is corrected for that. In five defects' cells with the usual potentials, a cutoff of 600 eV or four k-points moved an element's in r²SCAN by under 1% on average. No larger cell was tried, and no second code has repeated a film. Against seven measured couplings of Zn, Ga and O in crystalline oxides and hydroxides, r²SCAN's median miss was 20%, which misses our bar of 15%, LAK's 20% and HSE06's 18%. r²SCAN's were 20 to 26% too small at three Ga, 43% at the one Zn, and up to 17% too large at three O. With semicore potentials, which we tried afterwards, its median miss was 18%. We found none at In or H, or in a film. Sites with no such form, which can be most of them, give no value. Two sites that lead to one form count once, and a quantity is over those that have it in all its methods. The methods share their atoms, so they can agree on a difference that is only the sample's scatter."], "members": [{"member": "In:Ga:Zn = 3:1:1, cooled at 10 K/ps", "note": "Over 33 values, with a standard error of about 0.21. In 33, the form is of a sort that in HSE06 is almost never as stable as charge +1, except in Ga-rich films with no In. In 19, the form is shallow in r²SCAN, and may ionise in a larger cell. In 18, the form leaves a lasting rearrangement of the film. In 9, the form lies over another that a wider search found at its site. In 1, the form relaxes to another structure in HSE06.", "r²SCAN": 5.47, "LAK": 5.69, "HSE06": 5.52}, {"member": "In:Ga:Zn = 3:2:1, cooled at 10 K/ps", "note": "Over 32 values, with a standard error of about 0.18. In 32, the form is of a sort that in HSE06 is almost never as stable as charge +1, except in Ga-rich films with no In. In 13, the form leaves a lasting rearrangement of the film. In 21, the form is shallow in r²SCAN, and may ionise in a larger cell. In 13, the form lies over another that a wider search found at its site. In 1, the form relaxes to another structure in HSE06.", "r²SCAN": 5.5, "LAK": 5.72, "HSE06": 5.54}], "agreement": {"margin": 0.3, "all methods": {"on_each_member's_sign": {"agree": 2, "disagree": 0}, "on_each_pair's_order": {"agree": 0, "disagree": 0, "too_close_to_tell": 1}}, "LAK against r²SCAN": {"on_each_member's_sign": {"agree": 2, "disagree": 0}, "on_each_pair's_order": {"agree": 0, "disagree": 0, "too_close_to_tell": 1}, "mean_difference": 0.22, "mean_absolute_difference_as_percent_of_the_mean_size": 4.0, "mean_absolute_difference_in_changes_between_members_as_percent_of_their_mean_size": null}, "HSE06 against r²SCAN": {"on_each_member's_sign": {"agree": 2, "disagree": 0}, "on_each_pair's_order": {"agree": 0, "disagree": 0, "too_close_to_tell": 1}, "mean_difference": 0.045, "mean_absolute_difference_as_percent_of_the_mean_size": 0.8, "mean_absolute_difference_in_changes_between_members_as_percent_of_their_mean_size": null}}}, {"quantity": "the mean over a film of the size of ¹⁷O's C_Q at the most changed O within 4 Å at charge −1, in MHz", "methods_and_checks": ["Plane-wave PAW DFT in VASP 6.6.1, with the potentials In_d, Ga_d_GW, Zn, O and H, at 450 eV, in a periodic amorphous cell of about 72 metal atoms, made self-consistent at the one k-point (¼, ¼, ¼). Each run begins with a rough one in PBEsol, which in a charged cell gives a BRMIX warning, as it starts from neutral atoms. Every run is a single point at a structure that r²SCAN relaxed in our DFT code, in a cell that a learned potential had quenched. A defect's structure is a minimum from a search about one site. It needn't be the lowest there, nor its charge the stable one. The cell has one defect for about 100 O, and a uniform background cancels any charge. Its O are matched to the perfect film's by the least movement, which also names any vacant site, and a distance from the defect is from the nearest of that site and its H. r²SCAN and LAK are meta-GGAs, and HSE06 is a screened hybrid. A quadrupole coupling, as NMR sees it, is C_Q = eQV_zz/h, where V_zz is the largest principal value in size of the electric field gradient at the nucleus, with the atoms at rest and no spin. η is that tensor's asymmetry, from 0 to 1, and near 1 the sign of C_Q means little. Q is 2.85783 for ²H, −25.58 for ¹⁷O, 772 for ¹¹⁵In, 107 for ⁷¹Ga and 122 for ⁶⁷Zn, in mb (Pyykkö, Mol. Phys. 116, 1328, 2018), the last good to 8%. The cores are frozen, so their polarisation is left out. The atoms described are any H, any hydroxyl's O, the nearest metal to any H on metal and, where electrons are trapped, the nearby metal or pair of metals whose spheres gain most s electrons in r²SCAN. Beside an H, those must also match the metals that hold the electrons in our DFT code. If that leaves no O or no metal, the most changed one is added, which is that within 4 Å whose 1s level the defect moves most, up or down. In, Ga and Zn count as bonded to O within 2.65, 2.35 and 2.5 Å, and to H within 2.45, 2.2 and 2.25, and H to O within 1.3. Against PySCF's r²SCAN with all electrons in 11 small molecules, the gradients at In, Ga and Zn were on average 10 to 12% too small with the usual potentials, and 2 to 4% with semicore ones, which free the next s and p shells. With either they were about 4% too small at O, and 3% too large at H. In four cells of amorphous InGaZnO₄, semicore potentials raised In's by 10%, Ga's by 9% and Zn's by 4%. No value here is corrected for that. In five defects' cells with the usual potentials, a cutoff of 600 eV or four k-points moved an element's in r²SCAN by under 1% on average. No larger cell was tried, and no second code has repeated a film. Against seven measured couplings of Zn, Ga and O in crystalline oxides and hydroxides, r²SCAN's median miss was 20%, which misses our bar of 15%, LAK's 20% and HSE06's 18%. r²SCAN's were 20 to 26% too small at three Ga, 43% at the one Zn, and up to 17% too large at three O. With semicore potentials, which we tried afterwards, its median miss was 18%. We found none at In or H, or in a film. Sites with no such form, which can be most of them, give no value. Two sites that lead to one form count once, and a quantity is over those that have it in all its methods. The methods share their atoms, so they can agree on a difference that is only the sample's scatter."], "members": [{"member": "In:Ga:Zn = 3:1:1, cooled at 10 K/ps", "note": "Over 32 values, with a standard error of about 0.19. In 12, the form leaves a lasting rearrangement of the film. In 32, the form is of a sort that usually isn't the lowest at this charge. In 1, the form lies over another that a wider search found at its site. In 1, the form relaxes to another structure in HSE06."}, {"member": "In:Ga:Zn = 3:2:1, cooled at 10 K/ps", "note": "Over 32 values, with a standard error of about 0.26. In 1, the form lies over another that a wider search found at its site. In 32, the form is of a sort that usually isn't the lowest at this charge. In 9, the form leaves a lasting rearrangement of the film. In 1, the form relaxes to another structure in HSE06."}]}, {"quantity": "the mean over a film of the size of ⁶⁷Zn's C_Q at the most changed metal within 4 Å at charge +1, in MHz", "methods_and_checks": ["Plane-wave PAW DFT in VASP 6.6.1, with the potentials In_d, Ga_d_GW, Zn, O and H, at 450 eV, in a periodic amorphous cell of about 72 metal atoms, made self-consistent at the one k-point (¼, ¼, ¼). Each run begins with a rough one in PBEsol, which in a charged cell gives a BRMIX warning, as it starts from neutral atoms. Every run is a single point at a structure that r²SCAN relaxed in our DFT code, in a cell that a learned potential had quenched. A defect's structure is a minimum from a search about one site. It needn't be the lowest there, nor its charge the stable one. The cell has one defect for about 100 O, and a uniform background cancels any charge. Its O are matched to the perfect film's by the least movement, which also names any vacant site, and a distance from the defect is from the nearest of that site and its H. r²SCAN and LAK are meta-GGAs, and HSE06 is a screened hybrid. A quadrupole coupling, as NMR sees it, is C_Q = eQV_zz/h, where V_zz is the largest principal value in size of the electric field gradient at the nucleus, with the atoms at rest and no spin. η is that tensor's asymmetry, from 0 to 1, and near 1 the sign of C_Q means little. Q is 2.85783 for ²H, −25.58 for ¹⁷O, 772 for ¹¹⁵In, 107 for ⁷¹Ga and 122 for ⁶⁷Zn, in mb (Pyykkö, Mol. Phys. 116, 1328, 2018), the last good to 8%. The cores are frozen, so their polarisation is left out. The atoms described are any H, any hydroxyl's O, the nearest metal to any H on metal and, where electrons are trapped, the nearby metal or pair of metals whose spheres gain most s electrons in r²SCAN. Beside an H, those must also match the metals that hold the electrons in our DFT code. If that leaves no O or no metal, the most changed one is added, which is that within 4 Å whose 1s level the defect moves most, up or down. In, Ga and Zn count as bonded to O within 2.65, 2.35 and 2.5 Å, and to H within 2.45, 2.2 and 2.25, and H to O within 1.3. Against PySCF's r²SCAN with all electrons in 11 small molecules, the gradients at In, Ga and Zn were on average 10 to 12% too small with the usual potentials, and 2 to 4% with semicore ones, which free the next s and p shells. With either they were about 4% too small at O, and 3% too large at H. In four cells of amorphous InGaZnO₄, semicore potentials raised In's by 10%, Ga's by 9% and Zn's by 4%. No value here is corrected for that. In five defects' cells with the usual potentials, a cutoff of 600 eV or four k-points moved an element's in r²SCAN by under 1% on average. No larger cell was tried, and no second code has repeated a film. Against seven measured couplings of Zn, Ga and O in crystalline oxides and hydroxides, r²SCAN's median miss was 20%, which misses our bar of 15%, LAK's 20% and HSE06's 18%. r²SCAN's were 20 to 26% too small at three Ga, 43% at the one Zn, and up to 17% too large at three O. With semicore potentials, which we tried afterwards, its median miss was 18%. We found none at In or H, or in a film. Sites with no such form, which can be most of them, give no value. Two sites that lead to one form count once, and a quantity is over those that have it in all its methods. The methods share their atoms, so they can agree on a difference that is only the sample's scatter."], "members": [{"member": "In:Ga:Zn = 3:1:1, cooled at 10 K/ps", "note": "Over 6 values, with a standard error of about 4.4. In 1, the form lies over another that a wider search found at its site. In 1, the form leaves a lasting rearrangement of the film.", "r²SCAN": 33.9, "LAK": 34.5, "HSE06": 34.4}, {"member": "In:Ga:Zn = 3:2:1, cooled at 10 K/ps", "note": "Over 4 values, with a standard error of about 10.0. In 1, the form leaves a lasting rearrangement of the film.", "r²SCAN": 33.6, "LAK": 34.1, "HSE06": 34.1}], "agreement": {"margin": 14.2, "all methods": {"on_each_member's_sign": {"agree": 2, "disagree": 0}, "on_each_pair's_order": {"agree": 0, "disagree": 0, "too_close_to_tell": 1}}, "LAK against r²SCAN": {"on_each_member's_sign": {"agree": 2, "disagree": 0}, "on_each_pair's_order": {"agree": 0, "disagree": 0, "too_close_to_tell": 1}, "mean_difference": 0.55, "mean_absolute_difference_as_percent_of_the_mean_size": 1.6, "mean_absolute_difference_in_changes_between_members_as_percent_of_their_mean_size": null}, "HSE06 against r²SCAN": {"on_each_member's_sign": {"agree": 2, "disagree": 0}, "on_each_pair's_order": {"agree": 0, "disagree": 0, "too_close_to_tell": 1}, "mean_difference": 0.5, "mean_absolute_difference_as_percent_of_the_mean_size": 1.5, "mean_absolute_difference_in_changes_between_members_as_percent_of_their_mean_size": null}}}, {"quantity": "the mean over a film of the size of ⁶⁷Zn's C_Q at the nearest metal to an H on metal at charge −1, in MHz", "methods_and_checks": ["Plane-wave PAW DFT in VASP 6.6.1, with the potentials In_d, Ga_d_GW, Zn, O and H, at 450 eV, in a periodic amorphous cell of about 72 metal atoms, made self-consistent at the one k-point (¼, ¼, ¼). Each run begins with a rough one in PBEsol, which in a charged cell gives a BRMIX warning, as it starts from neutral atoms. Every run is a single point at a structure that r²SCAN relaxed in our DFT code, in a cell that a learned potential had quenched. A defect's structure is a minimum from a search about one site. It needn't be the lowest there, nor its charge the stable one. The cell has one defect for about 100 O, and a uniform background cancels any charge. Its O are matched to the perfect film's by the least movement, which also names any vacant site, and a distance from the defect is from the nearest of that site and its H. r²SCAN and LAK are meta-GGAs, and HSE06 is a screened hybrid. A quadrupole coupling, as NMR sees it, is C_Q = eQV_zz/h, where V_zz is the largest principal value in size of the electric field gradient at the nucleus, with the atoms at rest and no spin. η is that tensor's asymmetry, from 0 to 1, and near 1 the sign of C_Q means little. Q is 2.85783 for ²H, −25.58 for ¹⁷O, 772 for ¹¹⁵In, 107 for ⁷¹Ga and 122 for ⁶⁷Zn, in mb (Pyykkö, Mol. Phys. 116, 1328, 2018), the last good to 8%. The cores are frozen, so their polarisation is left out. The atoms described are any H, any hydroxyl's O, the nearest metal to any H on metal and, where electrons are trapped, the nearby metal or pair of metals whose spheres gain most s electrons in r²SCAN. Beside an H, those must also match the metals that hold the electrons in our DFT code. If that leaves no O or no metal, the most changed one is added, which is that within 4 Å whose 1s level the defect moves most, up or down. In, Ga and Zn count as bonded to O within 2.65, 2.35 and 2.5 Å, and to H within 2.45, 2.2 and 2.25, and H to O within 1.3. Against PySCF's r²SCAN with all electrons in 11 small molecules, the gradients at In, Ga and Zn were on average 10 to 12% too small with the usual potentials, and 2 to 4% with semicore ones, which free the next s and p shells. With either they were about 4% too small at O, and 3% too large at H. In four cells of amorphous InGaZnO₄, semicore potentials raised In's by 10%, Ga's by 9% and Zn's by 4%. No value here is corrected for that. In five defects' cells with the usual potentials, a cutoff of 600 eV or four k-points moved an element's in r²SCAN by under 1% on average. No larger cell was tried, and no second code has repeated a film. Against seven measured couplings of Zn, Ga and O in crystalline oxides and hydroxides, r²SCAN's median miss was 20%, which misses our bar of 15%, LAK's 20% and HSE06's 18%. r²SCAN's were 20 to 26% too small at three Ga, 43% at the one Zn, and up to 17% too large at three O. With semicore potentials, which we tried afterwards, its median miss was 18%. We found none at In or H, or in a film. Sites with no such form, which can be most of them, give no value. Two sites that lead to one form count once, and a quantity is over those that have it in all its methods. The methods share their atoms, so they can agree on a difference that is only the sample's scatter."], "members": [{"member": "In:Ga:Zn = 3:1:1, cooled at 10 K/ps", "note": "Over 11 values, with a standard error of about 1.5. In 4, the form leaves a lasting rearrangement of the film. In 11, the form is of a sort that usually isn't the lowest at this charge. In 1, the form lies over another that a wider search found at its site."}, {"member": "In:Ga:Zn = 3:2:1, cooled at 10 K/ps", "note": "Over 7 values, with a standard error of about 3.0. In 1, the form lies over another that a wider search found at its site. In 7, the form is of a sort that usually isn't the lowest at this charge. In 2, the form leaves a lasting rearrangement of the film."}]}, {"quantity": "the mean over a film of the size of ⁷¹Ga's C_Q at a metal with a share of the trapped electrons at charge −1 (with two electrons trapped on metals), in MHz", "methods_and_checks": ["Plane-wave PAW DFT in VASP 6.6.1, with the potentials In_d, Ga_d_GW, Zn, O and H, at 450 eV, in a periodic amorphous cell of about 72 metal atoms, made self-consistent at the one k-point (¼, ¼, ¼). Each run begins with a rough one in PBEsol, which in a charged cell gives a BRMIX warning, as it starts from neutral atoms. Every run is a single point at a structure that r²SCAN relaxed in our DFT code, in a cell that a learned potential had quenched. A defect's structure is a minimum from a search about one site. It needn't be the lowest there, nor its charge the stable one. The cell has one defect for about 100 O, and a uniform background cancels any charge. Its O are matched to the perfect film's by the least movement, which also names any vacant site, and a distance from the defect is from the nearest of that site and its H. r²SCAN and LAK are meta-GGAs, and HSE06 is a screened hybrid. A quadrupole coupling, as NMR sees it, is C_Q = eQV_zz/h, where V_zz is the largest principal value in size of the electric field gradient at the nucleus, with the atoms at rest and no spin. η is that tensor's asymmetry, from 0 to 1, and near 1 the sign of C_Q means little. Q is 2.85783 for ²H, −25.58 for ¹⁷O, 772 for ¹¹⁵In, 107 for ⁷¹Ga and 122 for ⁶⁷Zn, in mb (Pyykkö, Mol. Phys. 116, 1328, 2018), the last good to 8%. The cores are frozen, so their polarisation is left out. The atoms described are any H, any hydroxyl's O, the nearest metal to any H on metal and, where electrons are trapped, the nearby metal or pair of metals whose spheres gain most s electrons in r²SCAN. Beside an H, those must also match the metals that hold the electrons in our DFT code. If that leaves no O or no metal, the most changed one is added, which is that within 4 Å whose 1s level the defect moves most, up or down. In, Ga and Zn count as bonded to O within 2.65, 2.35 and 2.5 Å, and to H within 2.45, 2.2 and 2.25, and H to O within 1.3. Against PySCF's r²SCAN with all electrons in 11 small molecules, the gradients at In, Ga and Zn were on average 10 to 12% too small with the usual potentials, and 2 to 4% with semicore ones, which free the next s and p shells. With either they were about 4% too small at O, and 3% too large at H. In four cells of amorphous InGaZnO₄, semicore potentials raised In's by 10%, Ga's by 9% and Zn's by 4%. No value here is corrected for that. In five defects' cells with the usual potentials, a cutoff of 600 eV or four k-points moved an element's in r²SCAN by under 1% on average. No larger cell was tried, and no second code has repeated a film. Against seven measured couplings of Zn, Ga and O in crystalline oxides and hydroxides, r²SCAN's median miss was 20%, which misses our bar of 15%, LAK's 20% and HSE06's 18%. r²SCAN's were 20 to 26% too small at three Ga, 43% at the one Zn, and up to 17% too large at three O. With semicore potentials, which we tried afterwards, its median miss was 18%. We found none at In or H, or in a film. Sites with no such form, which can be most of them, give no value. Two sites that lead to one form count once, and a quantity is over those that have it in all its methods. The methods share their atoms, so they can agree on a difference that is only the sample's scatter."], "members": [{"member": "In:Ga:Zn = 3:1:1, cooled at 10 K/ps", "note": "Over 9 values, with a standard error of about 3.3. In 9, the form is of a sort that in HSE06 is almost never as stable as charge +1, except in Ga-rich films with no In. In 5, the form is shallow in r²SCAN, and may ionise in a larger cell. In 6, the form leaves a lasting rearrangement of the film. In 4, the form lies over another that a wider search found at its site.", "r²SCAN": 22.1, "LAK": 23.0, "HSE06": 23.3}, {"member": "In:Ga:Zn = 3:2:1, cooled at 10 K/ps", "note": "Over 5 values, with a standard error of about 2.8. In 4, the form is shallow in r²SCAN, and may ionise in a larger cell. In 3, the form lies over another that a wider search found at its site. In 5, the form is of a sort that in HSE06 is almost never as stable as charge +1, except in Ga-rich films with no In. In 1, the form relaxes to another structure in HSE06. In 2, the form leaves a lasting rearrangement of the film.", "r²SCAN": 18.5, "LAK": 19.3, "HSE06": 19.4}], "agreement": {"margin": 4.7, "all methods": {"on_each_member's_sign": {"agree": 2, "disagree": 0}, "on_each_pair's_order": {"agree": 0, "disagree": 0, "too_close_to_tell": 1}}, "LAK against r²SCAN": {"on_each_member's_sign": {"agree": 2, "disagree": 0}, "on_each_pair's_order": {"agree": 0, "disagree": 0, "too_close_to_tell": 1}, "mean_difference": 0.85, "mean_absolute_difference_as_percent_of_the_mean_size": 4.2, "mean_absolute_difference_in_changes_between_members_as_percent_of_their_mean_size": null}, "HSE06 against r²SCAN": {"on_each_member's_sign": {"agree": 2, "disagree": 0}, "on_each_pair's_order": {"agree": 0, "disagree": 0, "too_close_to_tell": 1}, "mean_difference": 1.05, "mean_absolute_difference_as_percent_of_the_mean_size": 5.2, "mean_absolute_difference_in_changes_between_members_as_percent_of_their_mean_size": null}}}, {"quantity": "the mean over a film of the size of ⁷¹Ga's C_Q at the most changed metal within 4 Å at charge +1, in MHz", "methods_and_checks": ["Plane-wave PAW DFT in VASP 6.6.1, with the potentials In_d, Ga_d_GW, Zn, O and H, at 450 eV, in a periodic amorphous cell of about 72 metal atoms, made self-consistent at the one k-point (¼, ¼, ¼). Each run begins with a rough one in PBEsol, which in a charged cell gives a BRMIX warning, as it starts from neutral atoms. Every run is a single point at a structure that r²SCAN relaxed in our DFT code, in a cell that a learned potential had quenched. A defect's structure is a minimum from a search about one site. It needn't be the lowest there, nor its charge the stable one. The cell has one defect for about 100 O, and a uniform background cancels any charge. Its O are matched to the perfect film's by the least movement, which also names any vacant site, and a distance from the defect is from the nearest of that site and its H. r²SCAN and LAK are meta-GGAs, and HSE06 is a screened hybrid. A quadrupole coupling, as NMR sees it, is C_Q = eQV_zz/h, where V_zz is the largest principal value in size of the electric field gradient at the nucleus, with the atoms at rest and no spin. η is that tensor's asymmetry, from 0 to 1, and near 1 the sign of C_Q means little. Q is 2.85783 for ²H, −25.58 for ¹⁷O, 772 for ¹¹⁵In, 107 for ⁷¹Ga and 122 for ⁶⁷Zn, in mb (Pyykkö, Mol. Phys. 116, 1328, 2018), the last good to 8%. The cores are frozen, so their polarisation is left out. The atoms described are any H, any hydroxyl's O, the nearest metal to any H on metal and, where electrons are trapped, the nearby metal or pair of metals whose spheres gain most s electrons in r²SCAN. Beside an H, those must also match the metals that hold the electrons in our DFT code. If that leaves no O or no metal, the most changed one is added, which is that within 4 Å whose 1s level the defect moves most, up or down. In, Ga and Zn count as bonded to O within 2.65, 2.35 and 2.5 Å, and to H within 2.45, 2.2 and 2.25, and H to O within 1.3. Against PySCF's r²SCAN with all electrons in 11 small molecules, the gradients at In, Ga and Zn were on average 10 to 12% too small with the usual potentials, and 2 to 4% with semicore ones, which free the next s and p shells. With either they were about 4% too small at O, and 3% too large at H. In four cells of amorphous InGaZnO₄, semicore potentials raised In's by 10%, Ga's by 9% and Zn's by 4%. No value here is corrected for that. In five defects' cells with the usual potentials, a cutoff of 600 eV or four k-points moved an element's in r²SCAN by under 1% on average. No larger cell was tried, and no second code has repeated a film. Against seven measured couplings of Zn, Ga and O in crystalline oxides and hydroxides, r²SCAN's median miss was 20%, which misses our bar of 15%, LAK's 20% and HSE06's 18%. r²SCAN's were 20 to 26% too small at three Ga, 43% at the one Zn, and up to 17% too large at three O. With semicore potentials, which we tried afterwards, its median miss was 18%. We found none at In or H, or in a film. Sites with no such form, which can be most of them, give no value. Two sites that lead to one form count once, and a quantity is over those that have it in all its methods. The methods share their atoms, so they can agree on a difference that is only the sample's scatter."], "members": [{"member": "In:Ga:Zn = 3:1:1, cooled at 10 K/ps", "note": "Over 4 values, with a standard error of about 2.2. In 1, the form lies over another that a wider search found at its site.", "r²SCAN": 20.8, "LAK": 21.0, "HSE06": 21.7}, {"member": "In:Ga:Zn = 3:2:1, cooled at 10 K/ps", "note": "Over 16 values, with a standard error of about 1.3. In 1, the form leaves a lasting rearrangement of the film. In 1, the form lies over another that a wider search found at its site.", "r²SCAN": 19.2, "LAK": 19.3, "HSE06": 20.0}], "agreement": {"margin": 3.2, "all methods": {"on_each_member's_sign": {"agree": 2, "disagree": 0}, "on_each_pair's_order": {"agree": 0, "disagree": 0, "too_close_to_tell": 1}}, "LAK against r²SCAN": {"on_each_member's_sign": {"agree": 2, "disagree": 0}, "on_each_pair's_order": {"agree": 0, "disagree": 0, "too_close_to_tell": 1}, "mean_difference": 0.15, "mean_absolute_difference_as_percent_of_the_mean_size": 0.8, "mean_absolute_difference_in_changes_between_members_as_percent_of_their_mean_size": null}, "HSE06 against r²SCAN": {"on_each_member's_sign": {"agree": 2, "disagree": 0}, "on_each_pair's_order": {"agree": 0, "disagree": 0, "too_close_to_tell": 1}, "mean_difference": 0.85, "mean_absolute_difference_as_percent_of_the_mean_size": 4.2, "mean_absolute_difference_in_changes_between_members_as_percent_of_their_mean_size": null}}}]}